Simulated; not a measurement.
{"formula": "Sc5Ag3", "space_group": "P6_3/mcm", "property": "optical response and colour of a metal", "method": {"name": "r²SCAN", "program": "dft", "known_error": "In our tests on 21 metals, its reflectance near 633 nm missed the measured one by 4 percentage points in the median, but by 19 to 28 in copper, TiN and AuAl₂, and in an earlier test by 38 in VN."}, "notes": ["The spectrum is that of independent particles, without local fields or spin–orbit coupling. The free electrons' damping isn't calculated, but taken as 0.1 eV. The transitions between bands are smeared by 0.1 eV, and their lifetimes, which would smooth peaks and dips, are left out.", "A reflectance is a flat surface's at normal incidence, and the colour is that of its mirror reflection in daylight. They and ε are means over polarisations. The film is free-standing and has that mean ε, and the sunlight is AM1.5G. The sphere is far smaller than the wavelength, and a value for a range is a mean over photon energy. The dip is the lowest clear local minimum from 390 to 750 nm, and its place is only rough.", "r²SCAN puts the filled d bands of Ag too high, so any transitions from them begin too low, in a true metal by some tenths of an eV.", "The lowest plasmon is taken as the first energy at which ε₁ rises through zero with an ε₂ under 2, or under 5 if that zero is sharp. The strongest peak of energy loss can lie far higher. Over 8 eV ε₁ often grazes zero, so the plasmon can be many eV wide, and another zero could have counted. Its energy hasn't been tested against measurement."], "caution": "The crystal's structure or ground state is in some doubt; see the notes after the results.", "structure": {"cell": {"a": 8.389, "c": 5.605}, "sites": [["Sc", "4d", "1/3", "2/3", 0], ["Sc", "6g", 0.2384, 0, 0.25], ["Ag", "6g", 0.5983, 0, 0.25]], "relaxed_in": "r²SCAN", "starting_structure": "a calculated one from the Alexandria database"}, "values": {"unscreened_plasma_energy_of_free_electrons_eV": 2.02, "least_unscreened_plasma_energy_over_polarisations_eV": 1.92, "polarisation_of_plasmon_and_onset": "along c", "lowest_plasmon_eV": 11.08, "interband_onset_eV": null, "reflectance_percent": {"450 nm": 49, "550 nm": 50, "633 nm": 56, "650 nm": 57}, "permittivity_at_633_nm": {"ε1": -4.5, "ε2": 15}, "dip_in_reflectance": {"wavelength_nm": 490, "reflectance_percent": 42}, "interband_ε2": {"0.5 eV": 84, "0.75 eV": 44, "1 eV": 39, "1.25 eV": 23, "1.5 eV": 17, "2 eV": 14, "3 eV": 8.6, "5 eV": 4.5}, "plasmonic_quality_−ε1/ε2_at_633_nm": 0.3, "colour_CIELAB": {"L*": 76, "a*": 5, "b*": 3, "C*": 6}, "sunlight_absorbed_by_an_opaque_piece_percent": 42, "daylight_through_a_10_nm_film_percent": 35, "width_of_hyperbolic_range_eV": 0.0, "absorption_of_a_small_sphere_in_water_um2_per_um3": {"400 to 700 nm": 23, "700 to 1350 nm": 7.0}, "mean_interband_ε2_from_800_to_2500_nm": 37}, "ground_state": {"method": "r²SCAN", "program": "dft", "energy_above_hull_meV_per_atom": 70, "magnetic_order": "none"}, "notes_on_the_results": {"notes": ["The free electrons' plasma energy is 2.02 eV (1.9 across c and 2.2 along c). The plasmon is given for light polarised along c, where the crystal conducts best. That polarisation's ε₁ first rises through zero at 0.75 eV, but with an ε₂ of 39 that is too damped to count as a plasmon. The lowest zero that is sharp, or has little loss, is the plasmon at 11.08 eV.", "Up to 8 eV, the mean ε₂ of the transitions between bands has a local peak of 7.7 at 6.0 eV. For light polarised along c, the ε₂ of the transitions between bands is already over 1 at 0.3 eV, the lowest energy that is looked at, so no onset is given. A clear window, in which it stays under 1 just above the plasmon, is looked for only where the plasmon lies under 5 eV.", "At 633 nm, depending on the polarisation, it reflects 55% across c and 59% along c, a contrast of 4 points.", "Between 0.5 and 5 eV, a small sphere of it in water absorbs with its most prominent peak at 4.16 eV, where its cross-section for each volume is 73 μm² per μm³ and ε is −2.9 + 5.7i for the polarisation that absorbs most. The sphere's plasmon needs ε₁ near −3.5 and a small ε₂.", "From 4.25 eV to 5.84 eV, ε₁ is negative for one polarisation and positive for another, and that is the widest of several such stretches. But to count as hyperbolic it has to be larger in size than ε₂ in both, and no such range is 0.05 eV wide. Within that stretch it comes nearest at 4.52 eV, where ε is 1.2 + 4.1i across c and −1.5 + 5.1i along c.", "The remaining notes are on the crystal's structure and ground state.", "Another structure of this formula, one from Alexandria in space group P4/mmm, lies 45 meV per atom below the crystal."]}, "run_times": {"this_property": ["r²SCAN single point with independent-particle optics (16 atoms, 216 k-points, 261 bands, k·p interpolation between the k-points): 4.0 min on 4 vCPUs (Intel Xeon)."]}}